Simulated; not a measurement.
{"material": "amorphous Hf₅₄Y₃₈Al₈ oxynitride with 19% N", "family": "amorphous high-κ oxides", "design": {"base": "Hf", "second": "Y", "second_percent": 38, "third": "Al", "third_percent": 8, "fourth": null, "fourth_percent": 0, "nitrogen": 19}, "nominal_atomic_percent": {"Al": 3.06, "Hf": 20.64, "N": 11.74, "O": 50.04, "Y": 14.52}, "method": "One cell of this glass, which learned potentials quenched from the melt and DFT then relaxed. One cell's values scatter about the glass's. Springs kept the hot anions from pairing. So fast a quench leaves more disorder than a real glass has, and the composition may really crystallise or unmix. VASP then calculated the cells in r²SCAN+rVV10 at one k-point, without spin. A learned potential proposes how the ions follow a strain or a field, and directions in which it slides are pinned. That can leave one cell's modulus a fifth too high. The moduli are Voigt's averages, an upper bound. Neighbours are counted within 1.32 times the cation's usual distance to its three nearest anions, and their means are over the cations. The mean bond length averages each kind of bond's median. The formation energy is from the elements' crystals and molecules, with no correction. The electrons' responses are plain r²SCAN's. The spectrum is of independent electrons on a finer mesh, with the empty bands raised by HSE06's shift. Tauc's line is fitted where α is 30,000 to 200,000 per cm, and no gap is given where it ends well below the cells' lowest transitions. The index is at 633 nm, from ε∞ in a finite field, with that spectrum's dispersion.", "check_against_measurements": {"summary": "Against measurements on dense films and bulk glasses of oxides and oxynitrides, this method's mean error, and its root-mean-square error in a change, were: density 1% low and 5% (45 cases); Young's modulus 18% low and 21% (29 cases); index 1% high and 3% (34 cases); dielectric constant κ 3% low and 37% (76 cases); Tauc gap 13% low and 23% (31 cases, and 1 with no value). Over amorphous materials of all sorts, they were 1% high and 2% for 50 bond lengths, and 1% high and 13% for 53 coordination numbers. No formation energy or thermal conductivity was compared.", "properties": {"density": {"bar": "met", "least_change_taken_as_resolved": "12%"}, "Young's modulus": {"bar": "missed, with an error in a change of 21% (23% among films), against a bar of 11% and 64% for predicting no change", "least_change_taken_as_resolved": "26%"}, "refractive index": {"bar": "missed, with an error in a change of 4.1% among films, against a bar of 3.5% and 19% for predicting no change", "least_change_taken_as_resolved": "7%"}, "dielectric constant κ": {"bar": "missed, with an error in a change of 37% (45% among films), against a bar of 15% and 90% for predicting no change", "least_change_taken_as_resolved": "57%"}, "Tauc gap": {"bar": "missed, with an error in a change of 23%, against a bar of 9% and 39% for predicting no change", "least_change_taken_as_resolved": "26%"}, "mean bond length": {"bar": "missed, with an error in a change of 2.7% among films, against a bar of 2% and 22% for predicting no change", "least_change_taken_as_resolved": "4%"}, "mean coordination number": {"bar": "missed, with an error in a change of 13% (15% among films), against a bar of 10% and 69% for predicting no change", "least_change_taken_as_resolved": "17%"}}}, "atoms_in_the_cell": {"Al": 3, "Hf": 21, "N": 12, "O": 51, "Y": 15}, "density_g_per_cm3": 7.553, "youngs_modulus_gpa": 137.528, "mean_coordination": 5.974, "mean_bond_length_angstrom": 2.186, "formation_energy_ev_per_atom": -3.322, "static_dielectric_constant": 19.388, "refractive_index": 2.157, "tauc_gap_ev": 4.288, "bulk_modulus_gpa": 124.259, "shear_modulus_gpa": 52.271, "electronic_dielectric_constant": 4.467, "hse06_gap_between_levels_at_gamma_ev": 4.144, "failures": [], "structure_from_the_learned_potential": {"cubic_cell_side_angstrom": 11.046, "positions_angstrom": {"Al": [[8.758, 6.229, 0.063], [1.098, 2.068, 2.564], [1.781, 4.94, 3.223]], "Hf": [[2.716, 7.802, 4.725], [5.334, 3.802, 8.102], [2.034, 0.933, 11.008], [5.69, 10.133, 0.623], [0.482, 9.022, 10.293], [7.765, 1.326, 3.027], [8.038, 2.354, 8.387], [5.419, 9.354, 3.948], [8.504, 8.673, 1.858], [8.556, 7.67, 5.903], [3.353, 7.704, 1.012], [5.475, 6.594, 6.085], [0.648, 8.844, 6.946], [10.472, 0.49, 8.271], [10.369, 3.689, 10.983], [0.502, 6.103, 9.427], [0.301, 6.955, 1.778], [4.703, 1.037, 9.288], [7.13, 2.907, 0.298], [7.937, 9.454, 9.358], [3.305, 3.791, 5.27]], "N": [[4.665, 6.22, 0.955], [4.959, 4.61, 6.17], [1.717, 7.405, 10.736], [10.584, 10.58, 6.518], [7.324, 6.184, 5.399], [0.975, 10.389, 0.695], [8.796, 2.591, 1.752], [0.698, 3.475, 3.558], [10.204, 5.316, 1.114], [6.226, 2.398, 9.494], [4.722, 7.448, 4.388], [8.992, 2.317, 10.181]], "O": [[7.883, 9.91, 0.318], [1.561, 3.249, 6.246], [5.328, 3.556, 1.185], [2.121, 8.011, 2.687], [1.124, 9.119, 4.849], [3.582, 9.975, 4.532], [8.943, 10.777, 2.44], [9.737, 5.307, 9.682], [5.235, 7.332, 7.953], [3.681, 1.96, 4.694], [9.982, 7.838, 0.326], [1.188, 4.252, 10.263], [10.903, 7.821, 8.598], [7.324, 4.186, 7.791], [6.33, 1.034, 1.267], [6.55, 9.11, 2.267], [9.955, 2.258, 7.433], [8.877, 1.158, 4.703], [3.98, 2.376, 7.627], [3.525, 4.128, 3.249], [4.645, 8.469, 10.579], [8.046, 8.78, 7.431], [7.95, 6.723, 1.863], [2.685, 1.429, 1.952], [8.333, 0.294, 8.238], [4.138, 9.552, 1.939], [6.141, 10.423, 9.608], [5.936, 9.792, 5.844], [10.493, 7.315, 6.081], [0.591, 0.707, 3.576], [3.895, 0.022, 10.827], [2.005, 5.654, 1.645], [1.472, 9.794, 8.66], [3.302, 2.413, 10.168], [9.882, 10.227, 9.776], [9.561, 4.037, 5.267], [2.554, 8.019, 6.754], [6.675, 1.776, 6.63], [0.146, 6.004, 3.57], [6.772, 3.299, 3.523], [4.066, 10.827, 7.871], [1.217, 5.315, 7.811], [0.448, 2.118, 0.879], [2.306, 5.712, 4.865], [8.314, 9.114, 4.592], [10.302, 8.455, 2.764], [5.994, 0.524, 3.874], [7.343, 4.947, 0.112], [7.749, 7.505, 10.074], [4.344, 4.913, 9.375], [0.962, 1.405, 9.281]], "Y": [[5.789, 6.558, 10.036], [7.809, 10.839, 6.171], [3.413, 4.425, 0.361], [1.961, 3.208, 8.441], [2.18, 10.278, 2.844], [9.615, 4.405, 3.029], [0.28, 5.295, 5.807], [6.108, 5.452, 2.325], [10.29, 10.105, 4.196], [7.336, 3.882, 5.577], [10.833, 2.121, 5.332], [3.702, 8.856, 8.532], [4.698, 0.619, 5.978], [9.754, 0.581, 0.597], [4.717, 2.136, 2.752]]}}, "structure_relaxed_by_dft": {"cubic_cell_side_angstrom": 11.056, "positions_angstrom": {"Al": [[9.011, 6.148, 10.594], [1.23, 2.142, 2.65], [1.797, 5.03, 3.161]], "Hf": [[2.66, 7.851, 4.707], [5.39, 3.763, 8.135], [2.104, 1.001, 0.003], [5.691, 10.093, 0.679], [0.537, 9.065, 10.219], [7.722, 1.217, 2.982], [8.124, 2.359, 8.494], [5.318, 9.402, 4.096], [8.22, 8.488, 2.235], [8.458, 7.668, 5.982], [3.386, 7.761, 0.951], [5.344, 6.547, 6.203], [0.572, 8.9, 6.837], [10.521, 0.448, 8.292], [10.551, 3.743, 10.909], [0.776, 6.191, 9.267], [0.216, 6.907, 1.746], [4.798, 0.988, 9.363], [7.158, 3.02, 0.339], [7.982, 9.449, 9.431], [3.1, 3.762, 5.206]], "N": [[4.692, 6.278, 1.031], [4.8, 4.575, 6.218], [2.113, 7.634, 10.311], [10.434, 10.576, 6.453], [7.214, 6.157, 5.613], [1.008, 10.428, 0.653], [8.71, 2.584, 1.83], [1.121, 3.471, 3.814], [10.075, 5.297, 1.025], [6.3, 2.405, 9.559], [4.693, 7.411, 4.398], [9.144, 2.326, 10.246]], "O": [[7.651, 9.209, 0.403], [1.518, 3.107, 6.346], [5.391, 3.603, 1.192], [2.058, 7.997, 2.625], [1.022, 9.128, 4.746], [3.48, 9.989, 4.568], [8.86, 10.731, 2.323], [10.043, 5.195, 9.44], [5.194, 7.305, 8.052], [3.685, 1.993, 4.704], [10.385, 7.539, 10.997], [1.383, 4.393, 10.239], [10.991, 7.847, 8.473], [7.365, 4.164, 7.825], [6.32, 1.014, 1.304], [6.468, 9.382, 2.489], [9.967, 2.207, 7.394], [8.855, 1.044, 4.653], [4.055, 2.279, 7.742], [3.635, 4.304, 3.209], [4.832, 8.493, 10.628], [8.024, 8.871, 7.46], [7.731, 6.56, 2.505], [2.749, 1.407, 2.001], [8.402, 0.296, 8.318], [4.085, 9.524, 1.941], [6.298, 10.56, 9.754], [5.938, 9.838, 5.914], [10.403, 7.301, 6.008], [0.487, 0.736, 3.45], [3.886, 11.027, 10.843], [1.948, 5.711, 1.539], [1.187, 10.058, 8.511], [3.37, 2.414, 10.233], [9.84, 10.247, 9.949], [9.509, 3.994, 5.074], [2.513, 8.117, 6.727], [6.695, 1.781, 6.692], [0.006, 5.877, 3.457], [6.702, 3.49, 3.564], [4.15, 10.743, 7.972], [1.38, 5.349, 7.645], [0.57, 2.274, 0.977], [2.214, 5.831, 4.797], [8.276, 8.975, 4.483], [10.212, 8.445, 2.562], [5.943, 0.61, 3.984], [7.554, 4.978, 10.942], [7.968, 7.356, 9.745], [4.494, 4.909, 9.444], [0.901, 1.538, 9.411]], "Y": [[5.937, 6.537, 10.143], [7.844, 10.899, 6.247], [3.503, 4.451, 0.352], [2.041, 3.197, 8.461], [2.128, 10.273, 2.792], [9.073, 4.647, 2.874], [0.186, 5.281, 5.694], [5.636, 5.561, 2.858], [10.213, 10.121, 4.111], [7.339, 3.832, 5.63], [10.784, 2.119, 5.288], [3.656, 8.76, 8.643], [4.681, 0.681, 6.076], [9.937, 0.677, 0.702], [4.769, 2.179, 2.783]]}}, "run_times": ["melt and quench on the learned potential PET-MAD-S 1.6, 5 runs (102 atoms): 5,350 to 8,673 s each on 4 vCPUs (AMD EPYC).", "r²SCAN+rVV10 relaxation in VASP, 6 runs (102 atoms): 270 to 1,418 s each on 16 vCPUs (AMD EPYC, Intel Xeon).", "r²SCAN response to a field in VASP, 4 runs (102 atoms): 1,248 to 1,369 s each on 16 vCPUs (AMD EPYC, Intel Xeon).", "r²SCAN+rVV10 force constants in VASP, 4 runs (102 atoms): 494 to 655 s each on 16 vCPUs (Intel Xeon).", "r²SCAN+rVV10 elastic constants in VASP, 6 runs (102 atoms): 856 to 2,097 s each on 16 vCPUs (AMD EPYC, Intel Xeon).", "HSE06 levels in VASP, 4 runs (102 atoms): 267 to 304 s each on 16 vCPUs (AMD EPYC, Intel Xeon).", "r²SCAN optical spectrum in VASP, 4 runs (102 atoms): 650 to 1,498 s each on 16 vCPUs (AMD EPYC).", "melt and quench on the learned potential PET-MAD-S 1.6 (with VASP's single points, to correct its pressure) (102 atoms): 8,596 s on 4 vCPUs (AMD EPYC)."]}